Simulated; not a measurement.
{"formula": "CuMgSnS4", "space_group": "Imma", "property": "electronic permittivity and Born charges", "method": {"name": "HSE06 perturbation theory, with the ions held, on the structure from r²SCAN", "program": "dft", "known_error": "In our tests of HSE06 on 15 magnetic insulators, beside four in which it gave no value or didn't finish, the electronic permittivity was typically 6% from the measured one, and no crystal's mean error was much over 10%, except in two compounds of Eu, whose values were 20 and 51% too high."}, "notes": ["HSE06, or a U, can also open a gap in a crystal that is really a metal, and an insulator's response then doesn't apply to it."], "caution": "Some of these results are doubtful; see the notes after them.", "structure": {"cell": {"a": 7.249, "b": 7.438, "c": 10.311}, "sites": [["Cu", "4e", 0, 0.25, 0.639], ["Mg", "4c", 0.25, 0.25, 0.25], ["Sn", "4a", 0, 0, 0], ["S", "8h", 0, 0.0085, 0.2449], ["S", "8i", 0.2499, 0.25, 0.499]], "relaxed_in": "r²SCAN", "starting_structure": "a calculated one from the Alexandria database"}, "values": {"electronic_permittivity": null, "refractive_index": null, "principal_refractive_indices": null, "birefringence": null, "reflectance_below_the_gap": null, "electronic_polarisability_Å3_per_formula_unit": null, "electronic_permittivity_tensor": null, "born_charges_e": null}, "ground_state": {"method": "r²SCAN", "program": "dft", "energy_above_hull_meV_per_atom": 95, "magnetic_order": "antiferromagnetic", "kind_of_order_is_decided_in_this_method": false}, "notes_on_the_results": {"notes": ["No permittivity is given. In HSE06 this magnet came out with no gap, or almost none. Its states weren't searched in that functional, so that needn't be the lowest.", "The crystal has no gap in r²SCAN, and a separate run found one of 0.15 eV in HSE06. That gap is without spin–orbit coupling, which could narrow or close it.", "The remaining notes are on the crystal's structure and ground state.", "The magnetic order is undecided, since the lowest states are too close to rank with confidence. Only some starts reach its moments, and DFT often gives such a metal moments that the real one lacks, so this one's may not be real."]}, "run_times": {"this_property": ["HSE06 single point (14 atoms, 3×3×3 k-mesh, spin-polarised): 2.2 min on 16 vCPUs (Intel Xeon)."]}}